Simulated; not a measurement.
{"formula": "Mg3CdO4", "space_group": "Pmn2_1", "property": "large polarons", "method": {"name": "r²SCAN, by Fröhlich's model and Feynman's solution of it, from the band masses, the Born charges and the vibrations at Γ", "program": "dft", "known_error": "In our tests on six simple semiconductors and halides, the electrons' coupling lay within 20% of the value that follows from measurements in five (listed by Devreese, arXiv:cond-mat/0004497) and was half of it in CuCl (whose measured phonon we took from memory), and holes, edges of d or f bands and compounds of Pb, Bi or Po weren't tested."}, "notes": ["Masses are in electron masses, at the polar phonons' energy from each band edge, and α is the Fröhlich coupling. The model leaves out short-range forces, which can trap a carrier whatever its α.", "Here k is in the reciprocal vectors of the cell that is given.", "The remaining notes are on the crystal's structure and ground state.", "The gap in r²SCAN is typically 20 to 30% too narrow, by our tests."], "caution": "The crystal's structure or ground state is in some doubt; see the notes after the results.", "values": {"electron_frohlich_coupling": 1.23, "electron_polaron_binding_meV": 93, "electron_polaron_mass_m_e": 0.44, "hole_frohlich_coupling": 3.88, "hole_polaron_binding_meV": 308, "hole_polaron_mass_m_e": null, "mean_longitudinal_polar_phonon_meV": 74}, "structure": {"cell": {"a": 6.705, "b": 5.798, "c": 5.269}, "sites": [["Mg", "2a", 0, 0.1748, 0], ["Mg", "4b", 0.2488, 0.6642, 0.0006], ["Cd", "2a", 0, 0.8355, 0.5057], ["O", "2a", 0, 0.1978, 0.6256], ["O", "2a", 0, 0.8402, 0.0797], ["O", "4b", 0.2311, 0.3457, 0.127]], "relaxed_in": "r²SCAN", "starting_structure": "a calculated one from the Alexandria database"}, "ground_state": {"method": "r²SCAN", "program": "dft", "energy_above_hull_meV_per_atom": 106, "magnetic_order": "none"}, "notes_on_the_results": {"notes": ["ε∞ is 3.28 and ε₀ is 6.63, and 1/ε∞ − 1/ε₀, as a mean over directions, is 0.154. The longitudinal polar modes that screen most lie between 59 and 84 meV.", "Electrons, at Γ: the conductivity mass is 0.35, and α uses ⟨√m⟩² = 0.34. Summed over the polar modes, α is 1.23, and with a mean phonon of 74 meV the length √(ħ/2mω) is 12.3 Å. The polaron is bound by 92.8 meV, and its mass is 0.44.", "Holes, at the zone-boundary point k = (0.5, 0, 0.5): the conductivity mass is 2.7, and α uses ⟨√m⟩² = 3.5, over 2 bands. Summed over the polar modes, α is 3.88, and with a mean phonon of 75 meV the length √(ħ/2mω) is 3.8 Å. The polaron is bound by 308 meV, and its mass is 10. With the band's anisotropy, the coupling adds to the polaron's mass, to first order, as α = 5.74 would in a round band. The bands' mixing, which is left out, would make the polaron heavier. By direction and band, the masses run from about 0.88 to 11 or more, so one mass stands for them only roughly. The polaron's mass counts as no value, since at so strong a coupling it rises steeply with any error in α, and the carrier may trap itself. Many carriers would lie further from the edge than the band was followed, so the conductivity mass and the polaron's mass are rough. Another valley at a point near k = (0, 0.17, 0), 0.08 eV further from the gap, is left out.", "Each band within 0.12 eV of an edge is calculated out to 0.4 Å⁻¹ from it, and interpolated smoothly between the calculated directions. The conductivity mass is from the carriers' mean squared speed in those bands, by Boltzmann's weights. Their kT is set to two fifths of the phonons' energy, so that a parabolic band's current would be carried at that energy.", "For the coupling and the range of masses, a band is taken as a parabola in each direction, which understates α and the polaron's mass where it flattens further out. Where it doesn't reach the phonons' energy, the parabola is fitted where it comes nearest to that, and is rough. In the coupling, a split-off band counts by its Boltzmann factor at 300 K, or is left out if it's over 0.04 eV away and flat in some direction. A polaron's mass is the conductivity mass times the factor that Feynman's whole solution gives for the ellipsoid that best fits its band.", "The remaining notes are on the crystal's structure and ground state.", "Another structure of this formula, one built by analogy with a form of Ca₃CdO₄, in space group Cmmm, lies 29 meV per atom below the crystal."]}, "run_times": {"this_property": ["r²SCAN DFPT Γ-point phonons, permittivity and Born charges with their ground state (16 atoms, 72 k-points, further k-points of its own for the field's response): 63 s on 16 vCPUs (AMD EPYC).", "r²SCAN single point with band energies, 6 runs (16 atoms, 48 k-points): from 10 s (bands at 8 k-points) to 83 s (bands at 169 k-points) on 4 vCPUs, summing to 2.8 min.", "Together these used 28 vCPU-minutes."]}}